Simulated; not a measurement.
{"material": "amorphous Lu₀.₉Si₀.₁O₁.₅₅ on GaN", "family": "amorphous insulators on GaN and silicon carbide", "design": {"channel": "GaN", "host": "Lu", "guest": "Si", "share": 0.1, "nitrogen": 0}, "what": "band alignment of amorphous Lu₀.₉Si₀.₁O₁.₅₅ on GaN(0001)", "method": "The line-up is the mean of 10 stacks in r²SCAN, and the insulator's edges are the median of 6 vibrating cells in dielectric-dependent PBE0. All were quenched with the learned potential PET-MAD. The channel's edges are HSE06's, with spin–orbit coupling. The code is our DFT code, but for the channel's lattice and spin–orbit shift and the permittivity, which are VASP's. The interfaces are abrupt, with no interlayer. A stack has a gap if r²SCAN gives it over 0.3 eV at its one k-point. The others are averaged in, and the barriers are unsound if they are the majority. The optical permittivity is from r²SCAN in VASP.", "check_against_measurements": {"summary": "Barriers for holes were compared with 18 photoemission values from three groups, mostly of simple oxides on GaN. A change of insulator within one group's values was 0.63 eV off, against 1.03 eV for predicting no change, but among the metal oxides alone it was hardly better than predicting no change. Barriers for electrons failed the same check (1.6 eV off, no better than no change), and oxynitrides, the interface's own dipole and the other properties are unchecked.", "properties": {"barrier for holes": {"bar": "missed, with an error in a change of 0.63 eV, where 0.5 was allowed and predicting no change gives 1.03", "least_change_taken_as_resolved": "0.65 eV"}}, "failed": {"barrier for electrons": "an error in a change of 1.63 eV, against a bar of 0.50 and 1.60 for predicting no change"}}, "known_limit": "Against 12 measured cases on GaN and SiC, ten of this method's conduction edges were within about 0.8 eV, as often high as low. MgO's was about 3 eV too low, and that of an oxide of Al and Ti 1.5 eV too high. So a change in the barrier for electrons between insulators was no better than predicting none.", "caveats": ["By our own rule, a cell is partly crystallised if its cations' strongest Bragg peak is over half a perfect crystal's. Glassy ones have 0.15 to 0.4 of it, and some lie between.", "The hybrid's gaps of these glasses can miss those of real films by about 2 eV either way. Silica's is 9.9 eV against a measured 8.9 (Afanas'ev and Stesmans, 2000), and MgO's barriers on GaN are 2.3 eV for holes and 0.1 for electrons, against a measured 1.2 and 2.8 (Supardan and colleagues, 2019)."], "percent_of_stacks_with_a_gap": 100.0, "channel_gap_ev": 3.154, "values": {"electron_barrier_ev": 1.555, "hole_barrier_ev": 1.169, "insulator_gap_ev": 5.878, "density_g_cm3": 8.596, "optical_permittivity": 3.506}, "standard_errors_of_sampling": {"electron_barrier_ev": 0.123, "hole_barrier_ev": 0.113, "insulator_gap_ev": 0.055, "density_g_cm3": 0.047, "optical_permittivity": 0.02}, "partly_crystallised_but_counted_with_the_rest": {"stacks": "0 of 10", "cells_of_the_glass": "0 of 6"}, "definitions": "The barrier for holes is the channel's valence edge less the insulator's, and that for electrons is the insulator's conduction edge less the channel's. By our own rule, the glass's valence edge passes over one filled level for every 20 anions, which in oxides usually puts it 0.2 to 0.7 eV under the highest, and with nitrogen can put it further. Its conduction edge passes over up to as many empty levels that are spread over fewer than ten atoms.", "run_times": ["r²SCAN and HSE06 on the channel's crystal in our DFT code (4 atoms): 11 s on 16 vCPUs (Intel Xeon).", "melt, quench and vibrations of the glass with PET-MAD, 6 runs (102 atoms): 2,100 to 2,197 s each on 4 vCPUs (AMD EPYC).", "r²SCAN relaxation of the glass in our DFT code, 6 runs (102 atoms): 210 to 1,377 s each on 16 vCPUs (AMD EPYC, Intel Xeon).", "levels of the glass in our DFT code, once with HSE06 and twice with dielectric-dependent PBE0, 6 runs (102 atoms): 785 to 1,165 s each on 16 vCPUs (AMD EPYC, Intel Xeon).", "melt and quench of the insulator on the channel with PET-MAD, 10 runs (279 atoms): 809 to 3,056 s each on 16 vCPUs (AMD EPYC, Intel Xeon).", "r²SCAN relaxation of the stack in our DFT code, 10 runs (369 atoms): 458 to 1,042 s each on 16 vCPUs (Intel Xeon)."]}